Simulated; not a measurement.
{"film": "amorphous Sn–Zn oxide (Sn:Zn = 1:1)", "atoms_in_a_cell": {"Sn": 31, "Zn": 31, "O": 93}, "method": "Plane-wave PAW calculations in our DFT code, on periodic amorphous cells of 52 to 72 metal atoms, which a learned potential quenched and r²SCAN relaxed. The other methods are single points there, and the nuclei are at rest. DD-PBE0 has 1/ε∞ of exact exchange, and HISS is a double range-separated hybrid. DD-RSH-CAM has Thomas and Fermi's range here, counting any filled outer d shells, which isn't fitted to ε(q) as the published method's is. In the gaps that share is 0.263 and that range 1.29 Å⁻¹, while for ε∞ DD-PBE0's share is 1.11 over r²SCAN's ε∞ of the cell. The structures are from the one k-point (¼, ¼, ¼), and the levels and masses from a 2×2×2 mesh that includes Γ. Permittivities are by perturbation theory, with the field on a shifted 2×2×2 mesh in r²SCAN, and at that one k-point in DD-PBE0, which lowered a hybrid's ε∞ by 1% in a cell of InGaZnO₄. The middle of the smooth cutoff is at 540 eV, or 510 in the hybrids and 570 in TASK, and the ageing's trials were at 330.", "film's_making": "The film is modelled by 6 cubic and periodic cells of 155 atoms, with no surface and no hydrogen of their own. They're fully oxidised (Sn at +4, Zn at +2), so no cation dopes them, and they have no carriers. A learned potential cooled each from a melt, at 30 K/ps from 1,900 to 700 K, at no pressure. Its cations began mixed at random, and cells so small can't show whether they would separate. r²SCAN relaxed the cells to zero pressure, though a cube keeps a shear stress, mostly of 1 to 2 GPa, and aged them: it put a vacancy (neutral, and +2) or a proton at each O, or a hydride beside each metal atom, relaxed, undid that and relaxed again, and kept forms that were over 0.04 eV lower with no O–O or metal–metal bond. A wider search can still find lower ones. A sputtered or ALD film isn't made so, and its structure may differ.", "definitions": "The gap is from the highest filled level to the lowest empty one. The former is a localised tail state, so it isn't a Tauc gap. An edge's zero is the electrostatic potential within 0.5 Å of the O nuclei, less the free atom's, as a mean. It depends on the PAW datasets, so only changes between films in one method mean anything. Those aren't band offsets, since the zero moves with O's neighbours, as a core level does. The mass is the mean of three at the conduction band's minimum, with no carriers. The ions' part is harmonic and at fixed strain, and one soft mode can raise it greatly, so a film's is its cells' median. A metal atom is bonded to each O within 2.6 Å for Sn and 2.5 Å for Zn. The number of atoms that a state is spread over is the inverse of the sum of their shares' squares. Bragg strength is the mean of the three largest |⟨exp(ik·r)⟩|², and crystal-like atoms are counted by Steinhardt's q₆, each for the more ordered of the cations and the anions. A cell that passed 0.35 or 25% was dropped.", "known_errors": "The following tests are of the same methods in amorphous In–Ga–Zn oxides, and not in this film. In one cell of InGaZnO₄, Γ alone gave gaps within 0.05 eV (1.1%) of this mesh's in r²SCAN, TASK, HSE06, PBE0, DD-RSH-CAM and G₀W₀, and finer meshes raised r²SCAN's ε∞ by 0.4%. G₀W₀'s gap there, at Γ, was 21% wider from HSE06 than from r²SCAN. Before any ageing, eight cells of InGaZnO₄ that were three times as large had mean gaps at Γ 11 ± 4% narrower in r²SCAN and 7 ± 2% in HSE06 than eight of 168 atoms (with standard errors). So the gap isn't converged in size, probably since a larger cell holds a deeper tail state. In r²SCAN those cells were 1.3 ± 0.8% denser, and their mean bonds 0.1 to 0.2% longer. For ten cells drawn at random across the films, r²SCAN in VASP (at 600 eV, with its own PAW datasets) gave gaps at Γ 1.2 to 2.7% narrower than our DFT code's, and pressures of 0.8 to 1.1 GPa, which our DFT code's stiffnesses turn into 0.8 to 1.2% more volume. With harder datasets, at 750 eV and Γ alone, one of them had −0.6 GPa.", "lab_check": "Measured amorphous oxides with Sn, Si or Mg were compared with the nearest of our films, or with a mean of two. Films with W, Al, Hf or any other added cation weren't checked, nor were any masses, edges or permittivities. Four densities, of In–Si and In–Sn oxides, were 7.2% off in r²SCAN (root mean square), and their changes by 60% of the measured ones, which misses our bars of 5 and 50%. In–Si's three were 5 to 9% too high and In–Sn's 4% too low, but they were measured in different ways. With no bar set, ours were 16 and 21% denser than an ALD Sn–Zn oxide and SnO₂ from solution. The peaks of nine In–O, Sn–O and Zn–O bond lengths were 0.8% off (root mean square), within our bar of 2%. Against six measured gaps of oxides with Sn or Mg, HSE06's were 17 to 45% too narrow (31% on average), which misses our bar of 15%, r²SCAN's 63% and TASK's 36%, while DD-RSH-CAM's were on average 18% too wide. HISS's and DD-PBE0's were 12 and 15% off, either way (root mean squares). No method gave the changes from film to film better than guessing none, though the papers' ways of reading a gap differ by about as much as their films do. A measured gap is an extrapolated onset, which leaves out the tail states that set these.", "cell": 1, "structure_in_r²SCAN": {"cube's_side_Å": 12.501, "positions_Å": ["Sn 9.961 0.622 2.561", "Sn 0.337 11.732 5.035", "Sn 0.240 12.008 1.758", "Sn 8.479 3.529 1.151", "Sn 5.778 0.604 10.836", "Sn 0.795 3.183 10.014", "Sn 11.762 9.828 9.873", "Sn 4.614 1.308 2.418", "Sn 6.949 5.221 11.395", "Sn 6.261 4.126 3.720", "Sn 11.837 2.567 0.824", "Sn 8.724 1.455 8.661", "Sn 4.738 8.933 5.293", "Sn 3.910 12.209 5.688", "Sn 1.096 6.843 11.159", "Sn 6.377 11.251 7.681", "Sn 7.667 9.943 2.970", "Sn 0.153 5.966 2.064", "Sn 8.921 11.386 10.364", "Sn 7.249 12.468 1.135", "Sn 2.840 7.447 2.181", "Sn 3.479 5.006 10.188", "Sn 10.869 3.728 7.699", "Sn 8.219 5.476 8.521", "Sn 7.369 0.679 4.900", "Sn 10.008 6.043 12.297", "Sn 0.150 4.863 5.353", "Sn 3.899 10.601 10.229", "Sn 1.314 7.841 5.155", "Sn 8.945 8.854 8.565", "Sn 2.176 10.174 7.740", "Zn 11.428 6.303 9.301", "Zn 2.922 4.796 4.214", "Zn 7.801 8.355 11.592", "Zn 1.380 2.216 6.572", "Zn 10.240 6.878 6.071", "Zn 11.355 9.830 6.803", "Zn 10.628 9.365 0.369", "Zn 2.716 0.498 0.224", "Zn 7.264 6.777 5.092", "Zn 5.105 3.103 0.217", "Zn 9.839 4.510 4.064", "Zn 6.471 6.966 1.746", "Zn 11.300 9.718 3.381", "Zn 12.050 0.253 8.310", "Zn 11.571 0.223 11.251", "Zn 10.572 1.137 5.837", "Zn 2.979 1.171 8.812", "Zn 3.038 10.672 2.936", "Zn 0.401 2.263 3.594", "Zn 1.226 9.626 0.334", "Zn 3.991 7.693 7.998", "Zn 8.444 9.613 5.596", "Zn 2.315 3.939 0.883", "Zn 4.577 10.603 0.730", "Zn 4.544 7.589 11.958", "Zn 7.335 3.291 6.624", "Zn 1.883 5.423 7.759", "Zn 5.216 5.347 6.824", "Zn 4.506 2.589 5.842", "Zn 9.376 7.363 2.842", "Zn 5.675 3.050 9.134", "O 10.775 3.817 5.678", "O 8.260 3.839 3.108", "O 7.709 11.184 4.648", "O 12.150 6.818 5.832", "O 4.300 10.702 4.358", "O 8.834 11.470 1.979", "O 6.332 10.680 1.597", "O 5.751 1.129 0.395", "O 6.401 6.047 3.481", "O 4.592 7.149 1.346", "O 1.000 1.633 8.611", "O 8.856 3.509 8.282", "O 6.479 0.616 2.990", "O 10.265 3.857 0.316", "O 12.019 9.968 1.545", "O 3.351 2.281 0.858", "O 10.189 5.733 7.790", "O 8.189 5.561 0.758", "O 7.869 8.259 1.896", "O 10.535 10.692 11.458", "O 0.318 9.592 8.091", "O 5.314 3.229 2.251", "O 4.859 4.649 11.561", "O 10.691 1.660 7.744", "O 5.862 0.137 6.268", "O 4.615 4.411 4.968", "O 1.997 5.908 5.682", "O 11.145 0.476 0.767", "O 3.114 6.854 10.912", "O 11.390 11.873 3.397", "O 2.778 9.385 1.507", "O 12.442 11.723 9.859", "O 0.430 4.026 7.167", "O 6.544 2.560 4.924", "O 11.493 11.778 6.540", "O 1.431 11.592 3.367", "O 0.421 4.194 1.163", "O 11.737 6.105 11.331", "O 2.416 5.401 2.434", "O 1.846 4.485 11.390", "O 7.053 3.415 12.271", "O 10.108 10.554 8.780", "O 4.573 9.474 11.681", "O 7.333 5.326 6.580", "O 0.908 6.371 9.193", "O 1.298 7.066 0.687", "O 9.295 1.020 4.390", "O 5.165 7.389 6.471", "O 0.122 1.250 5.281", "O 5.507 11.534 9.446", "O 6.516 4.845 9.465", "O 3.759 12.124 1.776", "O 2.481 3.726 8.988", "O 4.077 12.084 11.571", "O 6.425 7.090 11.835", "O 11.568 4.002 9.537", "O 4.584 10.448 6.905", "O 3.287 9.082 9.072", "O 0.020 9.605 5.006", "O 2.575 8.627 6.513", "O 7.465 9.694 7.292", "O 9.800 0.706 10.239", "O 2.713 11.668 8.984", "O 3.283 8.079 4.087", "O 4.379 1.864 10.027", "O 5.469 3.415 7.314", "O 8.597 1.523 1.321", "O 1.312 11.641 0.140", "O 7.042 1.813 9.773", "O 0.585 8.868 11.158", "O 0.096 2.010 11.511", "O 3.842 5.819 8.317", "O 9.499 9.216 3.771", "O 6.668 8.725 4.524", "O 8.845 5.535 10.629", "O 2.032 11.469 6.158", "O 7.413 12.047 11.638", "O 0.904 7.520 3.197", "O 8.177 1.490 6.684", "O 10.805 6.641 1.625", "O 9.570 8.007 12.169", "O 11.763 5.022 3.586", "O 3.235 1.357 6.816", "O 9.819 8.684 6.665", "O 10.703 8.126 9.419", "O 1.488 3.452 4.672", "O 7.735 7.337 8.676", "O 3.941 1.233 4.312", "O 9.176 6.373 4.532", "O 0.852 1.474 1.867", "O 7.967 12.071 8.621", "O 7.952 9.641 10.215", "O 10.988 2.398 2.699"], "greatest_shear_stress_from_being_held_cubic_GPa": 1.2}, "network_in_r²SCAN": {"percent_of_atoms_by_their_number_of_bonds": {"Sn": {"5": 19, "6": 81}, "Zn": {"3": 6, "4": 55, "5": 39}, "O": {"2": 1, "3": 60, "4": 39}}, "bonds'_quartiles_Å": {"Sn–O": [2.019, 2.064, 2.111], "Zn–O": [1.95, 2.01, 2.082]}, "percent_of_linked_polyhedra_that_share": {"a corner": 75, "an edge": 24, "a face": 1}, "radius_of_a_cell's_widest_void_to_the_nuclei_Å": 2.5, "Bragg_strength": 0.24, "percent_of_crystal-like_atoms": 8, "mean_Bader_charges_e": {"Sn": 2.54, "Zn": 1.33, "O": -1.29}}, "edge_states_in_HSE06": {"highest_filled": {"atoms_that_it_is_spread_over": 12, "percent_on": {"Sn": 1, "Zn": 16, "O": 83}}, "lowest_empty": {"atoms_that_it_is_spread_over": 140, "percent_on": {"Sn": 28, "Zn": 20, "O": 53}}}, "warnings_on_these_values": ["permittivities: soft_polar_mode", "DD-PBE0's ε∞: coarse_field_mesh"], "values": {"gap, in eV": {"r²SCAN": 1.24, "TASK": 2.08, "HSE06": 2.35, "HISS": 3.27, "DD-PBE0": 3.18, "DD-RSH-CAM": 4.02}, "valence edge against a reference at the O atoms, in eV": {"r²SCAN": -10.05, "TASK": -10.51, "HSE06": -10.88, "HISS": -11.88, "DD-PBE0": -11.39, "DD-RSH-CAM": -12.22}, "conduction edge against a reference at the O atoms, in eV": {"r²SCAN": -8.81, "TASK": -8.43, "HSE06": -8.53, "HISS": -8.61, "DD-PBE0": -8.21, "DD-RSH-CAM": -8.2}, "electron's effective mass, in m₀": {"r²SCAN": 0.23, "TASK": 0.282, "HSE06": 0.252}, "optical permittivity ε∞": {"r²SCAN": 4.17, "DD-PBE0": 3.73}, "ions' part of the static permittivity": {"r²SCAN": 9.4}, "density, in g/cm³": {"r²SCAN": 6.12}, "mean Sn–O bond, in Å": {"r²SCAN": 2.08}, "mean Zn–O bond, in Å": {"r²SCAN": 2.033}, "mean number of bonds of Sn": {"r²SCAN": 5.81}, "mean number of bonds of Zn": {"r²SCAN": 4.32}, "mean number of bonds of O": {"r²SCAN": 3.38}}, "ageing_in_r²SCAN": {"trials": 495, "distinct_lower_forms_found,_summed_over_their_rounds": 2, "lower_forms_taken": 1, "each_cell's_fall_in_energy_eV": [0.26], "like_trials_afterwards_at_random_sites": 24, "falls_of_over_0.04_eV_in_those": []}, "note_on_the_runs": "A run of the ageing, or of its test, holds up to about 50 relaxations, of which only the longest gives the steps and atoms below. A figure in a warning there is one run's.", "run_times": ["anneals by molecular dynamics, and relaxations with a learned potential, and not DFT, 3 runs (155 atoms): 110 to 900 s each on one shared H100.", "r²SCAN relaxation of the atoms and the volume, in our DFT code, 2 runs (155 atoms): 56 to 153 s each on 16 vCPUs (Intel Xeon).", "rough r²SCAN relaxations that age the cell, in our DFT code, 166 runs (154 to 156 atoms): 204 to 1,655 s each on 8 vCPUs (AMD EPYC, Intel Xeon).", "r²SCAN relaxations of the ageing's lower forms, in our DFT code (155 atoms): 442 s on 16 vCPUs (Intel Xeon).", "permittivities by perturbation theory, in r²SCAN and then DD-PBE0, in our DFT code (155 atoms): 73 s on one H100.", "single points in r²SCAN, TASK, HSE06, HISS, DD-PBE0, DD-RSH-CAM, with the search for lower states, in our DFT code (155 atoms): 161 s on one H100.", "effective masses by perturbation theory, in r²SCAN, TASK and HSE06, in our DFT code (155 atoms): 22 s on one H100.", "r²SCAN relaxations that test the cell's ageing, in our DFT code (156 atoms): 1,429 s on 16 vCPUs (AMD EPYC)."]}